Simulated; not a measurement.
{"material": "amorphous Zn₃₉Sn₃₄Ga₂₇ oxide", "family": "amorphous oxide semiconductors", "design": {"base": "Zn", "second": "Ga", "second_percent": 27, "third": "Sn", "third_percent": 34, "fourth": null, "fourth_percent": 0}, "nominal_atomic_percent": {"Ga": 10.91, "O": 59.6, "Sn": 13.74, "Zn": 15.76}, "method": "One cell of this glass, which learned potentials quenched from the melt and DFT then relaxed. One cell's values scatter about the glass's. Springs kept the hot anions from pairing. So fast a quench leaves more disorder than a real glass has, and the composition may really crystallise or unmix. VASP then calculated the cells in r²SCAN+rVV10 at one k-point, without spin. A cell counts as relaxed if no force is over 0.15 eV/Å. A learned potential proposes how the ions follow a strain or a field, and directions in which it slides are pinned. That can leave one cell's modulus a fifth too high. The moduli are Voigt's averages, an upper bound. Neighbours are counted within 1.32 times the cation's usual distance to its three nearest anions, and their means are over the cations. The mean bond length averages each kind of bond's median. The formation energy is from the elements' crystals and molecules, whose runs had their own cutoff and k-meshes, with no correction. The electrons' responses are plain r²SCAN's. ε∞ is from our DFT code, by perturbation theory on a 3×3×3 mesh, with the cells as VASP had relaxed them. The ions' part of κ is VASP's, with Born charges from a finite field at one k-point. The spectrum is VASP's, of independent electrons on a 3×3×3 mesh, with the empty bands raised by HSE06's shift. Tauc's line is fitted where α is 30,000 to 200,000 per cm, and no gap is given where it ends well below the cells' lowest transitions. The index is at 633 nm, from our DFT code's ε∞, with that spectrum's dispersion.", "check_against_measurements": {"summary": "Against measurements on dense films and bulk glasses of oxides and oxynitrides, this method's mean error, and its root-mean-square error in a change, were: density 1% low and 5% (45 cases); Young's modulus 18% low and 21% (29 cases); index 1% high and 3% (34 cases); dielectric constant κ 3% low and 37% (76 cases); Tauc gap 13% low and 23% (31 cases, and 1 with no value). Over amorphous materials of all sorts, they were 1% high and 2% for 50 bond lengths, and 1% high and 13% for 53 coordination numbers. No formation energy or thermal conductivity was compared. Those cases had ε∞ from VASP's finite field at one k-point, so the index and κ with our DFT code's ε∞ haven't been compared with measurements.", "properties": {"density": {"bar": "met", "least_change_taken_as_resolved": "12%"}, "Young's modulus": {"bar": "missed, with an error in a change of 21% (23% among films), against a bar of 11% and 64% for predicting no change", "least_change_taken_as_resolved": "26%"}, "refractive index": {"bar": "missed, with an error in a change of 4.1% among films, against a bar of 3.5% and 19% for predicting no change", "least_change_taken_as_resolved": "7%"}, "dielectric constant κ": {"bar": "missed, with an error in a change of 37% (45% among films), against a bar of 15% and 90% for predicting no change", "least_change_taken_as_resolved": "57%"}, "mean bond length": {"bar": "missed, with an error in a change of 2.7% among films, against a bar of 2% and 22% for predicting no change", "least_change_taken_as_resolved": "4%"}, "mean coordination number": {"bar": "missed, with an error in a change of 13% (15% among films), against a bar of 10% and 69% for predicting no change", "least_change_taken_as_resolved": "17%"}}}, "atoms_in_the_cell": {"Ga": 10, "O": 59, "Sn": 14, "Zn": 16}, "density_g_per_cm3": 6.085, "mean_coordination": 4.975, "mean_bond_length_angstrom": 2.005, "formation_energy_ev_per_atom": -1.773, "static_dielectric_constant": 14.872, "refractive_index": 2.097, "electronic_dielectric_constant": 4.183, "hse06_gap_between_levels_at_gamma_ev": 2.514, "failures": ["It gave no elastic constants. They came out unstable, which this method's noise can cause."], "structure_from_the_learned_potential": {"cubic_cell_side_angstrom": 10.588, "positions_angstrom": {"Ga": [[5.609, 4.162, 5.524], [1.246, 2.531, 0.65], [0.326, 7.571, 2.057], [5.229, 8.968, 8.058], [6.729, 6.514, 10.161], [5.802, 5.415, 2.428], [6.052, 10.56, 2.404], [7.897, 4.205, 8.524], [4.477, 1.557, 4.67], [1.43, 5.253, 9.98]], "O": [[1.016, 9.387, 5.314], [9.506, 8.739, 2.371], [4.347, 0.873, 6.375], [9.192, 3.332, 7.556], [4.398, 10.162, 1.63], [8.709, 3.723, 10.273], [1.261, 3.368, 3.372], [5.402, 5.08, 9.845], [4.174, 4.653, 1.786], [9.03, 0.883, 9.678], [0.633, 4.271, 0.781], [8.394, 8.346, 8.149], [7.197, 5.602, 1.26], [1.731, 3.843, 6.756], [4.214, 8.889, 9.829], [0.678, 8.213, 8.013], [9.916, 9.184, 10.155], [0.244, 5.592, 8.606], [6.805, 2.689, 8.994], [7.446, 0.33, 1.252], [4.395, 3.549, 7.38], [1.781, 10.113, 9.788], [7.078, 6.833, 4.623], [6.457, 9.066, 3.368], [6.007, 8.569, 6.302], [1.031, 2.155, 9.421], [6.573, 4.442, 3.849], [0.93, 5.997, 5.569], [2.271, 6.813, 10.521], [8.194, 5.963, 9.179], [9.009, 8.466, 5.49], [3.445, 9.089, 7.436], [1.602, 6.503, 2.82], [4.58, 5.888, 5.651], [6.588, 2.493, 6.045], [1.645, 8.924, 1.802], [6.077, 2.687, 1.068], [9.547, 5.755, 2.992], [0.279, 1.318, 1.664], [9.144, 1.069, 4.462], [8.681, 3.025, 2.194], [9.488, 0.415, 7.185], [3.037, 2.268, 1.156], [5.896, 7.238, 8.467], [6.633, 5.035, 7.081], [2.837, 4.083, 9.585], [2.875, 0.739, 4.176], [4.128, 1.743, 9.276], [3.043, 6.401, 7.926], [4.843, 7.039, 2.556], [9.03, 5.968, 6.33], [5.927, 1.29, 3.62], [9.646, 3.688, 4.941], [4.176, 3.351, 4.541], [10.093, 6.648, 0.515], [1.754, 0.921, 7.253], [3.595, 8.812, 4.568], [6.218, 10.531, 8.35], [6.848, 8.173, 0.325]], "Sn": [[2.707, 10.187, 5.925], [4.843, 5.571, 7.951], [7.604, 7.335, 6.615], [5.612, 1.768, 7.688], [7.8, 2.008, 0.156], [5.275, 7.816, 4.529], [2.476, 8.17, 8.984], [2.564, 2.638, 8.086], [9.797, 7.35, 9.196], [10.474, 4.624, 6.757], [4.457, 3.42, 0.119], [9.183, 4.922, 1.203], [10.194, 2.303, 3.377], [0.253, 0.407, 8.685]], "Zn": [[0.698, 5.16, 3.776], [0.469, 10.107, 0.936], [3.579, 0.178, 10.474], [3.095, 6.451, 1.715], [8.58, 2.193, 6.062], [9.882, 10.206, 5.44], [2.707, 5.599, 6.079], [2.848, 9.76, 2.973], [8.378, 9.226, 0.818], [8.112, 10.239, 8.404], [0.252, 7.753, 6.022], [8.24, 8.329, 3.711], [5.088, 8.435, 0.976], [8.383, 5.245, 4.484], [6.889, 2.751, 2.956], [3.112, 3.266, 2.928]]}}, "structure_relaxed_by_dft": {"cubic_cell_side_angstrom": 10.587, "positions_angstrom": {"Ga": [[5.617, 4.168, 5.536], [1.25, 2.536, 0.657], [0.338, 7.57, 2.05], [5.224, 8.972, 8.057], [6.722, 6.517, 10.161], [5.809, 5.418, 2.438], [6.057, 10.561, 2.406], [7.899, 4.207, 8.514], [4.486, 1.567, 4.683], [1.435, 5.258, 9.964]], "O": [[1.011, 9.405, 5.304], [9.509, 8.745, 2.358], [4.344, 0.873, 6.39], [9.196, 3.32, 7.548], [4.395, 10.172, 1.635], [8.718, 3.73, 10.261], [1.264, 3.361, 3.356], [5.396, 5.073, 9.848], [4.178, 4.642, 1.794], [9.04, 0.885, 9.689], [0.632, 4.279, 0.78], [8.391, 8.349, 8.138], [7.201, 5.594, 1.256], [1.733, 3.843, 6.764], [4.217, 8.891, 9.826], [0.683, 8.204, 8.004], [9.912, 9.184, 10.139], [0.231, 5.586, 8.595], [6.805, 2.687, 9.001], [7.447, 0.329, 1.242], [4.395, 3.55, 7.387], [1.783, 10.106, 9.784], [7.066, 6.829, 4.617], [6.455, 9.067, 3.381], [6.013, 8.575, 6.302], [1.036, 2.151, 9.423], [6.584, 4.438, 3.858], [0.926, 5.992, 5.564], [2.276, 6.817, 10.528], [8.194, 5.97, 9.177], [9.023, 8.439, 5.47], [3.437, 9.076, 7.422], [1.611, 6.502, 2.831], [4.574, 5.908, 5.652], [6.584, 2.486, 6.058], [1.645, 8.936, 1.8], [6.086, 2.684, 1.07], [9.549, 5.771, 2.983], [0.27, 1.318, 1.667], [9.127, 1.061, 4.453], [8.692, 3.029, 2.183], [9.49, 0.416, 7.185], [3.047, 2.254, 1.156], [5.889, 7.238, 8.471], [6.624, 5.034, 7.085], [2.839, 4.074, 9.595], [2.872, 0.761, 4.177], [4.132, 1.742, 9.283], [3.033, 6.396, 7.939], [4.838, 7.041, 2.56], [9.007, 5.94, 6.331], [5.935, 1.294, 3.629], [9.654, 3.684, 4.93], [4.174, 3.365, 4.556], [10.102, 6.655, 0.502], [1.751, 0.92, 7.259], [3.603, 8.841, 4.565], [6.218, 10.533, 8.354], [6.837, 8.173, 0.342]], "Sn": [[2.703, 10.198, 5.923], [4.835, 5.573, 7.958], [7.61, 7.34, 6.602], [5.608, 1.767, 7.701], [7.813, 2.02, 0.162], [5.264, 7.817, 4.537], [2.477, 8.176, 8.989], [2.567, 2.634, 8.089], [9.796, 7.35, 9.18], [10.471, 4.617, 6.746], [4.463, 3.415, 0.127], [9.19, 4.932, 1.192], [10.192, 2.297, 3.379], [0.253, 0.406, 8.691]], "Zn": [[0.697, 5.151, 3.769], [0.44, 10.107, 0.952], [3.569, 0.185, 10.49], [3.098, 6.421, 1.719], [8.567, 2.179, 6.059], [9.856, 10.195, 5.441], [2.704, 5.59, 6.08], [2.85, 9.772, 2.967], [8.373, 9.229, 0.808], [8.108, 10.245, 8.409], [0.276, 7.756, 6.004], [8.235, 8.311, 3.686], [5.071, 8.439, 0.983], [8.388, 5.248, 4.473], [6.9, 2.752, 2.956], [3.119, 3.243, 2.937]]}}, "run_times": ["r²SCAN response to a field in our DFT code, 4 runs (99 to 104 atoms): 24 to 38 s each on one H100."]}